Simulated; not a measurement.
{"material": "amorphous Sn₁₃Se₈₇", "nominal_atomic_percent": {"Se": 87.0, "Sn": 13.0}, "how_its_cells_were_made": "A learned potential (a NEP) cooled 6 melts of about 100 atoms (starting temperature 1200 K) at 0.7 K/ps, under 0.3 GPa, and another, PET-MAD, annealed them. VASP, in r²SCAN+rVV10 without spin, then relaxed each glass's atoms and volume at 0 K. The melts were cooled under a load, which was chosen to bring six trial glasses near their measured densities. So fast a quench leaves more disorder than a real glass has, and the composition may really crystallise or unmix.", "cell": "Number 6 of 6. One cell's values scatter about the glass's.", "atoms_in_the_cell": {"Se": 87, "Sn": 13}, "structure": {"method": "A learned potential's quench, last relaxed in r²SCAN+rVV10 by our DFT code.", "cubic_cell_side_angstrom": 14.551, "positions_angstrom": {"Se": [[12.36, 1.68, 9.32], [0.23, 13.16, 6.66], [8.75, 0.32, 8.92], [8.05, 10.41, 9.82], [9.51, 11.01, 13.57], [11.11, 4.53, 1.34], [6.85, 10.23, 11.82], [7.4, 13.02, 1.92], [6.03, 1.56, 3.56], [0.54, 6.04, 5.83], [1.32, 6.96, 11.67], [9.92, 7.63, 0.37], [1.81, 9.71, 6.18], [7.0, 1.45, 0.24], [2.8, 6.57, 6.14], [6.08, 9.6, 1.03], [13.06, 10.9, 1.13], [0.4, 11.79, 9.6], [1.41, 11.16, 13.18], [3.81, 4.41, 6.61], [12.58, 3.01, 2.31], [2.57, 3.0, 5.23], [3.73, 12.52, 7.49], [6.93, 2.68, 7.38], [4.39, 4.22, 14.19], [13.77, 6.78, 1.2], [3.55, 11.54, 14.06], [13.51, 2.5, 7.41], [9.55, 13.37, 10.49], [2.12, 6.97, 9.42], [6.16, 11.16, 5.11], [12.45, 5.98, 8.97], [0.83, 4.72, 12.13], [7.72, 0.19, 12.91], [5.36, 6.47, 8.88], [3.53, 10.18, 7.7], [1.73, 11.56, 2.95], [5.44, 6.8, 11.21], [13.29, 14.48, 5.36], [11.2, 14.27, 6.77], [2.68, 8.15, 0.62], [8.51, 13.47, 3.92], [9.33, 4.06, 10.72], [13.69, 9.87, 8.85], [13.17, 9.41, 4.71], [1.02, 3.02, 8.42], [10.23, 8.64, 6.85], [3.06, 1.53, 11.95], [13.08, 4.57, 12.66], [1.21, 0.86, 2.8], [0.01, 14.53, 0.96], [12.29, 7.74, 6.12], [0.79, 1.07, 12.0], [5.9, 14.05, 11.63], [14.29, 1.76, 14.02], [0.99, 7.94, 2.24], [10.78, 11.98, 6.57], [12.84, 12.85, 3.66], [7.67, 3.67, 14.39], [5.86, 3.33, 11.19], [10.0, 10.01, 3.15], [9.85, 6.62, 12.75], [7.57, 6.83, 8.17], [3.1, 13.82, 9.47], [9.23, 6.23, 3.48], [2.89, 9.87, 4.06], [3.95, 13.79, 0.08], [10.7, 0.12, 0.5], [5.12, 5.68, 3.39], [4.87, 9.06, 11.34], [10.42, 8.41, 11.37], [6.49, 7.54, 14.46], [6.36, 8.9, 5.66], [8.54, 4.5, 4.89], [4.75, 14.39, 4.52], [2.91, 2.98, 1.03], [2.07, 10.81, 10.89], [10.01, 3.5, 14.05], [12.7, 13.12, 12.07], [11.08, 0.23, 11.76], [12.66, 8.71, 12.07], [4.14, 0.96, 8.25], [6.26, 11.71, 8.79], [10.32, 4.41, 6.47], [11.34, 2.04, 4.06], [7.36, 12.27, 6.81], [3.59, 3.55, 10.68]], "Sn": [[8.38, 10.7, 1.31], [4.15, 3.32, 3.26], [12.31, 8.62, 0.09], [3.17, 13.7, 2.57], [0.32, 5.49, 8.33], [8.72, 8.4, 4.74], [11.89, 3.96, 10.44], [4.5, 6.35, 1.02], [6.35, 1.23, 9.65], [11.53, 12.39, 14.24], [13.21, 11.09, 6.66], [8.5, 4.42, 8.29], [10.75, 14.31, 2.99]]}}, "density": {"method": "The volume that VASP's r²SCAN+rVV10 gave after the learned potential's quench.", "known_error": "It was about 4% under the measured density in 32 chalcogenide glasses and films.", "g_per_cm3": 4.53}, "thermal_conductivity": {"method": "Calculated by the harmonic theory of Allen and Feldman, in r²SCAN+rVV10 without spin, by our plane-wave PAW DFT code. That relaxed the cell's atoms again at its volume, to 0.003 eV/Å, and found its force constants by perturbation theory, at 300 eV and Γ. They were interpolated to 4×4×4 wavevectors, with the long-ranged forces of the Born charges. A mode's diffusivity sums its couplings to the others by the heat flux, and we gave that sum's delta function a Gaussian's standard deviation of 0.34 meV, which is four spacings of the lower half of the modes. The modes have Bose–Einstein statistics, and the structure is frozen at every temperature. Anharmonicity, the long free paths of sound waves, any electrons' heat and a film's interfaces are left out.", "known_error": "It usually reads low, and it failed its check on changes. For about 35 chalcogenide glasses and films at room temperature, it gave a median of about 0.75 of the measured value, and 0.6 to 1.15 for eight in ten. Most bulk selenides read about 0.7, as did Ge₂Sb₂Te₅, the best-measured film, while one laboratory's films and two Te-rich glasses mostly read high. It followed the changes among bulk Ge–Ga–Se glasses, but among like tellurides it did worse than assuming none. Other temperatures are unchecked, and many such glasses soften or crystallise below 600 K.", "at_300_k_w_per_m_k": 0.13, "along_x_y_and_z_at_300_k_w_per_m_k": [0.127, 0.13, 0.133], "by_temperature_w_per_m_k": {"100 K": 0.12, "150 K": 0.126, "200 K": 0.128, "250 K": 0.13, "300 K": 0.13, "400 K": 0.131, "500 K": 0.131, "600 K": 0.131}}, "dielectric_response": {"method": "Perturbation theory in r²SCAN+rVV10 by our DFT code, on one shifted k-point, with the ions' part from the harmonic modes at Γ. One soft mode can dominate that part in a cell.", "known_error": "These weren't checked against measurements, and defect levels in a quenched cell's gap can inflate them. In 99 chalcogenide cells the electronic constant was a median 6% above that of a method in VASP, and the static one 9%.", "electronic_dielectric_constant": 8.0, "static_dielectric_constant": 11.0, "mean_born_charges_e": {"Se": -0.42, "Sn": 2.84}}, "run_times": ["r²SCAN+rVV10 relaxation, perturbation theory with a field and Allen–Feldman sums in our DFT code (100 atoms): 1,226 s on 16 vCPUs (AMD EPYC)."]}